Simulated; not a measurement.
{"subject": "A step of wet etching: the Si–N bond of Si(NHSiH₃)₂(OH)–NHSiH₃, attacked in water by H₃PO₄ with H₃O⁺, with 3 further water molecules", "context": "The cluster is a free molecule that stands for one site of silicon nitride, with no lattice to hold it. The etchant is met in hot phosphoric acid. Clusters and etchants are crossed systematically, so this needn't be a workable etch, and one step's rate isn't a film's etch rate.", "cluster_smiles": "O[Si:1](N[SiH3])(N[SiH3])[NH:2][SiH3]", "etchant_smiles": "[OH:3]P(O)(O)=O.[OH3+]", "numbered_atoms": "1 is the centre, 2 leaves it, and 3 or an atom like it attacks. Protons on N, O, S and halogens are free to move, so the names are of the starting forms.", "total_charge": 1, "method": {"search": "A learned potential (OrbMol-v2), with a correction for the solvent that we fitted to DFT, searched at random for the complexes, intermediates and saddles, with protons passing directly or by way of the other molecules. It kept only paths on which the named etchant breaks the named bond, though a water may bind the centre too, and which leave the cluster's other bonds whole. So an attack by another of the molecules, on another bond or on a capping group may be faster. Most of that search ran on a quicker network that we taught to copy the potential, which then refined the lowest. All structures are closed shells, so no path by way of radicals, or of the solid's own electrons and holes, was searched.", "structures_and_vibrations": "B3LYP-D4 in PySCF, in a C-PCM continuum of water with SMD's radii (but at least 2 Å for metals), then converged the lowest candidates, followed each saddle downhill to both its ends by relaxations in short steps, and gave the vibrations, by differences of its forces. Its basis is def2-SVP on H to F, and def2-TZVP on heavier atoms without the main groups' f functions, with diffuse functions on N, chalcogens and halogens. Every structure, vibration and energy here is from DFT or beyond. ", "energies": "Final energies are single points by PySCF, in the def2-TZVPD basis with density fitting, in SMD's continuum of water at 25 °C, with SMD18's radii for Br and I and at least 2 Å for each metal. Elements past Kr have def2's scalar-relativistic core potentials, and there is no other relativity, no spin–orbit coupling and no counterpoise correction. The second continuum is C-PCM, with 1.2 times the van der Waals radii (1.32 Å for H, and at least 2.4 Å for metals) and no surface tensions. The values in a vacuum are on the same structures. There most ions with two or more negative charges don't bind their last electrons, which only the basis holds in. CCSD(T) is a composite estimate of its basis limit in a vacuum, with ωB97M-V's solvation energy added: Hartree–Fock in quadruple zeta, MP2's correlation extrapolated from triple and quadruple zeta (both by PySCF), and Psi4's DLPNO-CCSD(T) less its local MP2 in triple zeta, with its normal cut-offs, but for a tight one on pairs and looser ones on triples. The bases are jun-cc-pV(n+d)Z for H, B to F and Al to Cl, cc-pwCVnZ for the d block, and aug-cc-pwCVnZ less its highest diffuse shell for the heavier p block, with core potentials from Cu on. The d block's outer cores and the heavier p block's d shells are correlated, and other cores are frozen. On 14 small reactions of ours, the local approximation was 0.014 eV (0.6% of their mean size) from canonical CCSD(T) on average, and at most 0.04 eV (3%), and bound every complex a little too weakly.", "charges_and_bond_orders": "Charges, Wiberg's bond orders (both in intrinsic atomic orbitals) and frontier levels are ωB97M-V's in SMD. Atoms are numbered by their lines in that point's own structure, and angles are in degrees.", "free_energies": "A free energy adds to each method's energy the zero-point and thermal terms of a rigid rotor and harmonic oscillator, with Grimme's free-rotor entropy for soft modes, at 1 mol/L. Each state is the lowest arrangement that was found for it, with no symmetry number or entropy of conformers, so values are for one bond. Changes of conformer and of hydrogen bonds, the moves of protons away from an intermediate's centre or within the reactants' and products' complexes, and a metal's uptake of water are all taken to be fast.", "barriers_and_rates": "The barrier is the largest rise in free energy along the path, from the separate reactants, their complex, or any intermediate that is reached before that rise's top. B3LYP-D4, with estimated thermal terms, judges which minima off the path are so reached. But where such a minimum seemed deep enough to raise the barrier, and its way in lay within about 30 kJ/mol of that top, ωB97M-V at 25 °C settles it for all methods. Every method's barrier is along the path that is lowest by ωB97M-V, which needn't be its own lowest. Rates are Eyring's, with no tunnelling or recrossing. The continuum is that of pure water at 25 °C at every temperature, which is a rough stand-in for a hot or concentrated bath, and its own entropy is counted in the energy. Bringing molecules together costs a gas's entropy here, so a barrier from the separate reactants probably grows too fast with temperature, by roughly 15 kJ/mol in 100 K, and these rates give no reliable activation energy."}, "known_errors": "These calculations missed their check against measurements, in every method. On 31 measured rates of molecules in water, ωB97M-V's barriers are 13 kJ/mol (17%) off on average, which is over a hundredfold in rate. It orders 49 of 53 clearly different pairs of molecules' rates rightly, but its differences are about as far off as the measured ones are large. Against 19 etch rates of Si, Ge and their compounds, each taken as one site's barrier, it's 27 kJ/mol (30%) off, and orders only 16 of 21 clear pairs rightly, so it doesn't predict selectivities. Its 22 activation energies are 30 kJ/mol (51%) too low on average. No molecule tested an oxidation, fluoride's attack on Si, or any bond of Si or Ge but Si–O, and nothing tested HfO₂, ZrO₂, a low-k film or any III–V compound but AlN. For Si–N bonds, ωB97M-V's barriers are 38 kJ/mol (40%) too low on average against six etch rates of silicon nitride, and they wrongly make it faster than silica in dilute HF. In our own tests, three new searches in place of the one, with an earlier and less thorough way of following them up, moved 102 barriers by 4 kJ/mol (6%) on average, 13 of them by over 10, and by at most 26. Converging and vibrating the structures again in a triple-zeta basis on every atom moved 21 smaller cases' barriers by 1.2 kJ/mol (1.4%) on average, and by at most 4. The forces leave out the grid's response. Adding it, on a finer grid, moved 34 structures' free energies by 0.3 kJ/mol on average (0.4% of a typical barrier), and by at most 3.", "separate_reactants": {"about": "The zero of every level is the cluster alone at 1 mol/L, and the etchant together with its waters at 1 mol/L, each in the continuum. That leaves out the coming together of H₃PO₄ and H₃O⁺ from a dilute bath, whose free energy is +10 kJ/mol by ωB97M-V at 1 mol/L, from three waters round each. The etchant's waters are arranged as in a further search, for forms with fewer hydrogen bonds, whose softer vibrations lower the free energy. ", "cluster": {"centre": "Si2", "centre's_charge": 1.81, "centre's_neighbours": [{"atoms": "Si2–N7", "group": "NH(Si), which leaves", "length_ang": 1.717, "bond_order": 0.75, "charge": -1.2, "hydrogen_bonds_accepted": 0}, {"atoms": "Si2–O1", "group": "OH", "length_ang": 1.654, "bond_order": 0.74, "charge": -0.91, "hydrogen_bonds_accepted": 0, "angle_from_the_leaving_atom": 113}, {"atoms": "Si2–N3", "group": "NH(Si)", "length_ang": 1.715, "bond_order": 0.76, "charge": -1.2, "hydrogen_bonds_accepted": 0, "angle_from_the_leaving_atom": 108}, {"atoms": "Si2–N5", "group": "NH(Si)", "length_ang": 1.712, "bond_order": 0.77, "charge": -1.2, "hydrogen_bonds_accepted": 0, "angle_from_the_leaving_atom": 109}], "highest_filled_eV": -9.811, "lowest_empty_eV": 0.802}, "etchant_with_its_waters": {"molecules": "H₄PO₄⁺ + 4 H₂O", "highest_filled_eV": -12.009, "imaginary_modes_counted_as_real_per_cm": ["22i"]}}, "mechanism": "associative: the centre takes a new group, and the bond breaks afterwards", "lowest_path_found": [{"point": "the reactants' complex", "molecules": "Si₄H₁₄N₃O⁺ + H₃PO₄ + 4 H₂O", "free_energy_at_25_C_kJ_per_mol": {"ωB97M-V": 23.7, "PBE0-D3(BJ)": 15.9, "r²SCAN-D4": 22.0, "LC-ωPBE-D3(BJ)": 22.5, "ωB97M-V in C-PCM": 38.7}, "energy_without_thermal_terms_by_ωB97M-V_kJ_per_mol": -75.2, "centre": "Si2", "centre's_charge": 1.81, "centre's_neighbours": [{"atoms": "Si2–N7", "group": "NH₂(Si), which leaves", "length_ang": 1.842, "bond_order": 0.55, "charge": -0.96, "hydrogen_bonds_accepted": 0}, {"atoms": "Si2–O1", "group": "OH", "length_ang": 1.632, "bond_order": 0.78, "charge": -0.89, "hydrogen_bonds_accepted": 1, "angle_from_the_leaving_atom": 104}, {"atoms": "Si2–N3", "group": "NH(Si)", "length_ang": 1.693, "bond_order": 0.85, "charge": -1.18, "hydrogen_bonds_accepted": 0, "angle_from_the_leaving_atom": 104}, {"atoms": "Si2–N5", "group": "NH(Si)", "length_ang": 1.694, "bond_order": 0.83, "charge": -1.19, "hydrogen_bonds_accepted": 0, "angle_from_the_leaving_atom": 110}]}, {"point": "saddle 1", "what": "Between the two ends of its descents, Si2–O13 forms.", "unstable_mode_per_cm": "59i", "that_mode_mostly_changes": ["Si2–O13"], "free_energy_at_25_C_kJ_per_mol": {"ωB97M-V": 49.6, "PBE0-D3(BJ)": 49.1, "r²SCAN-D4": 53.4, "LC-ωPBE-D3(BJ)": 47.6, "ωB97M-V in C-PCM": 70.1}, "energy_without_thermal_terms_by_ωB97M-V_kJ_per_mol": -52.2, "centre": "Si2", "centre's_charge": 1.78, "centre's_neighbours": [{"atoms": "Si2–N7", "group": "NH(Si), which leaves", "length_ang": 1.712, "bond_order": 0.81, "charge": -1.16, "hydrogen_bonds_accepted": 1}, {"atoms": "Si2–O1", "group": "OH", "length_ang": 1.658, "bond_order": 0.73, "charge": -0.9, "hydrogen_bonds_accepted": 0, "angle_from_the_leaving_atom": 106}, {"atoms": "Si2–N3", "group": "NH(Si)", "length_ang": 1.693, "bond_order": 0.82, "charge": -1.18, "hydrogen_bonds_accepted": 0, "angle_from_the_leaving_atom": 124}, {"atoms": "Si2–N5", "group": "NH₂(Si)", "length_ang": 1.852, "bond_order": 0.54, "charge": -0.93, "hydrogen_bonds_accepted": 0, "angle_from_the_leaving_atom": 113}, {"atoms": "Si2–O13", "group": "O(P)", "length_ang": 2.466, "bond_order": 0.14, "charge": -1.02, "hydrogen_bonds_accepted": 0, "angle_from_the_leaving_atom": 77}]}, {"point": "intermediate 1", "what": "an adduct", "molecules": "Si₄H₁₆PN₃O₅ + H₃O⁺ + 3 H₂O", "energy_without_thermal_terms_by_ωB97M-V_kJ_per_mol": -89.2, "note": "It's the same molecule as intermediate 2, but for its conformer and any protons away from the centre, with a like group named as the one that leaves. So no saddle need be crossed between them.", "centre": "Si2", "centre's_charge": 1.75, "centre's_neighbours": [{"atoms": "Si2–N7", "group": "NH(Si), which leaves", "length_ang": 1.718, "bond_order": 0.81, "charge": -1.17, "hydrogen_bonds_accepted": 0}, {"atoms": "Si2–O1", "group": "OH", "length_ang": 1.676, "bond_order": 0.67, "charge": -0.86, "hydrogen_bonds_accepted": 1, "angle_from_the_leaving_atom": 119}, {"atoms": "Si2–N3", "group": "NH₂(Si)", "length_ang": 2.041, "bond_order": 0.4, "charge": -0.94, "hydrogen_bonds_accepted": 0, "angle_from_the_leaving_atom": 91}, {"atoms": "Si2–N5", "group": "NH(Si)", "length_ang": 1.749, "bond_order": 0.74, "charge": -1.15, "hydrogen_bonds_accepted": 1, "angle_from_the_leaving_atom": 124}, {"atoms": "Si2–O13", "group": "O(P)", "length_ang": 1.83, "bond_order": 0.45, "charge": -0.95, "hydrogen_bonds_accepted": 0, "angle_from_the_leaving_atom": 89}]}, {"point": "intermediate 2", "what": "an adduct", "molecules": "Si₄H₁₇PN₃O₅⁺ + 4 H₂O", "free_energy_at_25_C_kJ_per_mol": {"ωB97M-V": 4.7, "PBE0-D3(BJ)": 0.7, "r²SCAN-D4": 0.0, "LC-ωPBE-D3(BJ)": 1.0, "ωB97M-V in C-PCM": 11.7}, "energy_without_thermal_terms_by_ωB97M-V_kJ_per_mol": -99.3, "note": "It's the same molecule as intermediate 1, but for its conformer and any protons away from the centre, with a like group named as the one that leaves. So no saddle need be crossed between them.", "centre": "Si2", "centre's_charge": 1.75, "centre's_neighbours": [{"atoms": "Si2–N7", "group": "NH₂(Si), which leaves", "length_ang": 1.996, "bond_order": 0.43, "charge": -0.93, "hydrogen_bonds_accepted": 0}, {"atoms": "Si2–O1", "group": "OH", "length_ang": 1.68, "bond_order": 0.68, "charge": -0.86, "hydrogen_bonds_accepted": 1, "angle_from_the_leaving_atom": 85}, {"atoms": "Si2–N3", "group": "NH(Si)", "length_ang": 1.72, "bond_order": 0.79, "charge": -1.17, "hydrogen_bonds_accepted": 0, "angle_from_the_leaving_atom": 92}, {"atoms": "Si2–N5", "group": "NH(Si)", "length_ang": 1.747, "bond_order": 0.74, "charge": -1.16, "hydrogen_bonds_accepted": 1, "angle_from_the_leaving_atom": 92}, {"atoms": "Si2–O13", "group": "O(P)", "length_ang": 1.845, "bond_order": 0.44, "charge": -0.95, "hydrogen_bonds_accepted": 0, "angle_from_the_leaving_atom": 177}], "imaginary_modes_counted_as_real_per_cm": ["15i"]}, {"point": "saddle 2", "what": "Between the two ends of its descents, H35 moves from O14 to N5.", "unstable_mode_per_cm": "893i", "that_mode_mostly_changes": ["N5–H35", "O14–H35"], "free_energy_at_25_C_kJ_per_mol": {"ωB97M-V": 14.0, "PBE0-D3(BJ)": 9.6, "r²SCAN-D4": 9.5, "LC-ωPBE-D3(BJ)": 9.2, "ωB97M-V in C-PCM": 23.5}, "energy_without_thermal_terms_by_ωB97M-V_kJ_per_mol": -82.4, "centre": "Si2", "centre's_charge": 1.75, "centre's_neighbours": [{"atoms": "Si2–N7", "group": "NH₂(Si), which leaves", "length_ang": 2.001, "bond_order": 0.43, "charge": -0.94, "hydrogen_bonds_accepted": 0}, {"atoms": "Si2–O1", "group": "OH", "length_ang": 1.657, "bond_order": 0.75, "charge": -0.9, "hydrogen_bonds_accepted": 0, "angle_from_the_leaving_atom": 84}, {"atoms": "Si2–N3", "group": "NH(Si)", "length_ang": 1.716, "bond_order": 0.8, "charge": -1.17, "hydrogen_bonds_accepted": 0, "angle_from_the_leaving_atom": 92}, {"atoms": "Si2–N5", "group": "NH(Si)", "length_ang": 1.801, "bond_order": 0.62, "charge": -1.07, "hydrogen_bonds_accepted": 1, "angle_from_the_leaving_atom": 90}, {"atoms": "Si2–O13", "group": "O(P)", "length_ang": 1.821, "bond_order": 0.47, "charge": -0.96, "hydrogen_bonds_accepted": 0, "angle_from_the_leaving_atom": 177}], "other_changing_bonds": [{"atoms": "N5–H35", "length_ang": 1.335, "bond_order": 0.39}, {"atoms": "O14–H35", "length_ang": 1.188, "bond_order": 0.45}]}, {"point": "intermediate 3", "what": "an adduct", "molecules": "Si₄H₁₇PN₃O₅⁺ + 4 H₂O", "free_energy_at_25_C_kJ_per_mol": {"ωB97M-V": 4.1, "PBE0-D3(BJ)": 0.5, "r²SCAN-D4": 2.7, "LC-ωPBE-D3(BJ)": 0.1, "ωB97M-V in C-PCM": 14.9}, "energy_without_thermal_terms_by_ωB97M-V_kJ_per_mol": -109.7, "note": "It's the same molecule as intermediate 4, but for its conformer and any protons away from the centre, with a like group named as the one that leaves. So no saddle need be crossed between them.", "centre": "Si2", "centre's_charge": 1.78, "centre's_neighbours": [{"atoms": "Si2–N7", "group": "NH₂(Si), which leaves", "length_ang": 1.952, "bond_order": 0.46, "charge": -0.93, "hydrogen_bonds_accepted": 0}, {"atoms": "Si2–O1", "group": "OH", "length_ang": 1.649, "bond_order": 0.76, "charge": -0.88, "hydrogen_bonds_accepted": 1, "angle_from_the_leaving_atom": 88}, {"atoms": "Si2–N3", "group": "NH(Si)", "length_ang": 1.723, "bond_order": 0.77, "charge": -1.18, "hydrogen_bonds_accepted": 0, "angle_from_the_leaving_atom": 94}, {"atoms": "Si2–N5", "group": "NH₂(Si)", "length_ang": 2.006, "bond_order": 0.43, "charge": -0.93, "hydrogen_bonds_accepted": 0, "angle_from_the_leaving_atom": 176}, {"atoms": "Si2–O9", "group": "O(P)", "length_ang": 1.679, "bond_order": 0.63, "charge": -0.97, "hydrogen_bonds_accepted": 0, "angle_from_the_leaving_atom": 88}]}, {"point": "saddle 3", "what": "Between the two ends of its descents, Si2–N7 breaks.", "unstable_mode_per_cm": "88i", "that_mode_mostly_changes": ["Si2–N7"], "free_energy_at_25_C_kJ_per_mol": {"ωB97M-V": 15.9, "PBE0-D3(BJ)": 14.7, "r²SCAN-D4": 16.6, "LC-ωPBE-D3(BJ)": 16.3, "ωB97M-V in C-PCM": 23.3}, "energy_without_thermal_terms_by_ωB97M-V_kJ_per_mol": -77.7, "centre": "Si2", "centre's_charge": 1.84, "centre's_neighbours": [{"atoms": "Si2–N7", "group": "NH₂(Si), which leaves", "length_ang": 2.682, "bond_order": 0.13, "charge": -1.0, "hydrogen_bonds_accepted": 0}, {"atoms": "Si2–O1", "group": "OH", "length_ang": 1.615, "bond_order": 0.82, "charge": -0.87, "hydrogen_bonds_accepted": 1, "angle_from_the_leaving_atom": 81}, {"atoms": "Si2–N3", "group": "NH(Si)", "length_ang": 1.687, "bond_order": 0.82, "charge": -1.19, "hydrogen_bonds_accepted": 0, "angle_from_the_leaving_atom": 85}, {"atoms": "Si2–N5", "group": "NH₂(Si)", "length_ang": 1.869, "bond_order": 0.53, "charge": -0.94, "hydrogen_bonds_accepted": 0, "angle_from_the_leaving_atom": 170}, {"atoms": "Si2–O9", "group": "O(P)", "length_ang": 1.636, "bond_order": 0.7, "charge": -0.96, "hydrogen_bonds_accepted": 0, "angle_from_the_leaving_atom": 79}]}, {"point": "the products' complex", "molecules": "Si₃H₁₁PN₂O₅ + SiH₆N⁺ + 4 H₂O", "free_energy_at_25_C_kJ_per_mol": {"ωB97M-V": -22.1, "PBE0-D3(BJ)": -28.8, "r²SCAN-D4": -28.1, "LC-ωPBE-D3(BJ)": -21.5, "ωB97M-V in C-PCM": -16.5}, "energy_without_thermal_terms_by_ωB97M-V_kJ_per_mol": -125.1, "centre": "Si2", "centre's_charge": 1.87, "centre's_neighbours": [{"atoms": "Si2–N7", "group": "NH₃(Si), which leaves", "length_ang": 4.141, "bond_order": 0, "charge": -0.79, "hydrogen_bonds_accepted": 0}, {"atoms": "Si2–O1", "group": "OH", "length_ang": 1.61, "bond_order": 0.83, "charge": -0.91, "hydrogen_bonds_accepted": 0}, {"atoms": "Si2–N3", "group": "NH(Si)", "length_ang": 1.682, "bond_order": 0.84, "charge": -1.2, "hydrogen_bonds_accepted": 0}, {"atoms": "Si2–N5", "group": "NH₂(Si)", "length_ang": 1.821, "bond_order": 0.55, "charge": -0.98, "hydrogen_bonds_accepted": 0}, {"atoms": "Si2–O12", "group": "O(P)", "length_ang": 1.622, "bond_order": 0.74, "charge": -0.97, "hydrogen_bonds_accepted": 0}]}], "barrier": {"at_25_C_kJ_per_mol": {"ωB97M-V": 49.6, "PBE0-D3(BJ)": 49.1, "r²SCAN-D4": 53.4, "LC-ωPBE-D3(BJ)": 47.6, "ωB97M-V in C-PCM": 70.1}, "range_over_the_methods_kJ_per_mol": 22.5, "that_range_as_percent_of_ωB97M-V's_barrier": 45, "by_ωB97M-V_it_runs": "from the separate reactants to saddle 1", "its_parts_by_ωB97M-V_kJ_per_mol": {"energy_in_a_vacuum": -2.6, "the_continuum": -49.6, "zero_point_energy": 30.3, "thermal_enthalpy": -8.2, "minus_T_times_entropy": 79.7}, "the_same_rise_by_the_structures'_B3LYP-D4_kJ_per_mol": 48.7}, "rates": [{"celsius": 25, "barrier_by_ωB97M-V_kJ_per_mol": 49.6, "log10_of_the_rate_per_second_with_1_mol_per_L_of_etchant_with_its_parts_together": {"ωB97M-V": 4.1, "PBE0-D3(BJ)": 4.2, "r²SCAN-D4": 3.4, "LC-ωPBE-D3(BJ)": 4.5, "ωB97M-V in C-PCM": 0.5}}, {"celsius": 80, "barrier_by_ωB97M-V_kJ_per_mol": 63.4, "log10_of_the_rate_per_second_with_1_mol_per_L_of_etchant_with_its_parts_together": {"ωB97M-V": 3.5, "PBE0-D3(BJ)": 3.6, "r²SCAN-D4": 2.9, "LC-ωPBE-D3(BJ)": 3.8, "ωB97M-V in C-PCM": 0.5}}, {"celsius": 160, "barrier_by_ωB97M-V_kJ_per_mol": 83.2, "log10_of_the_rate_per_second_with_1_mol_per_L_of_etchant_with_its_parts_together": {"ωB97M-V": 2.9, "PBE0-D3(BJ)": 3.0, "r²SCAN-D4": 2.5, "LC-ωPBE-D3(BJ)": 3.2, "ωB97M-V in C-PCM": 0.5}}], "another_path": {"mechanism": "associative: the centre takes a new group, and the bond breaks afterwards", "points": ["the reactants' complex", {"point": "saddle 4", "what": "Between the two ends of its descents, Si2–O13 forms.", "unstable_mode_per_cm": "49i", "that_mode_mostly_changes": ["Si2–O13"], "free_energy_at_25_C_kJ_per_mol": {"ωB97M-V": 53.9, "PBE0-D3(BJ)": 52.9, "r²SCAN-D4": 51.7, "LC-ωPBE-D3(BJ)": 57.7, "ωB97M-V in C-PCM": 66.0}, "energy_without_thermal_terms_by_ωB97M-V_kJ_per_mol": -54.9, "centre": "Si2", "centre's_charge": 1.79, "centre's_neighbours": [{"atoms": "Si2–N7", "group": "NH₂(Si), which leaves", "length_ang": 1.881, "bond_order": 0.52, "charge": -0.93, "hydrogen_bonds_accepted": 0}, {"atoms": "Si2–O1", "group": "OH", "length_ang": 1.637, "bond_order": 0.77, "charge": -0.88, "hydrogen_bonds_accepted": 1, "angle_from_the_leaving_atom": 94}, {"atoms": "Si2–N3", "group": "NH(Si)", "length_ang": 1.694, "bond_order": 0.82, "charge": -1.18, "hydrogen_bonds_accepted": 0, "angle_from_the_leaving_atom": 102}, {"atoms": "Si2–N5", "group": "NH(Si)", "length_ang": 1.691, "bond_order": 0.83, "charge": -1.19, "hydrogen_bonds_accepted": 0, "angle_from_the_leaving_atom": 102}, {"atoms": "Si2–O13", "group": "O(P)", "length_ang": 2.698, "bond_order": 0.09, "charge": -1.03, "hydrogen_bonds_accepted": 0, "angle_from_the_leaving_atom": 176}]}, "intermediate 2", {"point": "saddle 5", "what": "Between the two ends of its descents, Si2–N7 breaks.", "unstable_mode_per_cm": "69i", "that_mode_mostly_changes": ["Si2–N7"], "free_energy_at_25_C_kJ_per_mol": {"ωB97M-V": 21.2, "PBE0-D3(BJ)": 18.5, "r²SCAN-D4": 16.5, "LC-ωPBE-D3(BJ)": 23.8, "ωB97M-V in C-PCM": 37.9}, "energy_without_thermal_terms_by_ωB97M-V_kJ_per_mol": -80.0, "centre": "Si2", "centre's_charge": 1.81, "centre's_neighbours": [{"atoms": "Si2–N7", "group": "NH₂(Si), which leaves", "length_ang": 2.723, "bond_order": 0.12, "charge": -1.0, "hydrogen_bonds_accepted": 0}, {"atoms": "Si2–O1", "group": "OH", "length_ang": 1.65, "bond_order": 0.74, "charge": -0.86, "hydrogen_bonds_accepted": 1, "angle_from_the_leaving_atom": 76}, {"atoms": "Si2–N3", "group": "NH(Si)", "length_ang": 1.699, "bond_order": 0.81, "charge": -1.17, "hydrogen_bonds_accepted": 0, "angle_from_the_leaving_atom": 81}, {"atoms": "Si2–N5", "group": "NH(Si)", "length_ang": 1.728, "bond_order": 0.75, "charge": -1.17, "hydrogen_bonds_accepted": 1, "angle_from_the_leaving_atom": 82}, {"atoms": "Si2–O13", "group": "O(P)", "length_ang": 1.709, "bond_order": 0.59, "charge": -0.96, "hydrogen_bonds_accepted": 0, "angle_from_the_leaving_atom": 174}]}, "the products' complex"], "barrier_at_25_C_kJ_per_mol": {"ωB97M-V": 53.9, "PBE0-D3(BJ)": 52.9, "r²SCAN-D4": 51.7, "LC-ωPBE-D3(BJ)": 57.7, "ωB97M-V in C-PCM": 66.0}}, "a_third_path": {"mechanism": "associative: the centre takes a new group, and the bond breaks afterwards", "points": ["the reactants' complex", {"point": "saddle 6", "what": "Between the two ends of its descents, Si2–O13 forms.", "unstable_mode_per_cm": "56i", "that_mode_mostly_changes": ["Si2–O13"], "free_energy_at_25_C_kJ_per_mol": {"ωB97M-V": 57.2, "PBE0-D3(BJ)": 55.0, "r²SCAN-D4": 58.9, "LC-ωPBE-D3(BJ)": 56.6, "ωB97M-V in C-PCM": 63.9}, "energy_without_thermal_terms_by_ωB97M-V_kJ_per_mol": -36.4, "centre": "Si2", "centre's_charge": 1.8, "centre's_neighbours": [{"atoms": "Si2–N7", "group": "NH₂(Si), which leaves", "length_ang": 1.814, "bond_order": 0.61, "charge": -0.96, "hydrogen_bonds_accepted": 0}, {"atoms": "Si2–O1", "group": "OH", "length_ang": 1.601, "bond_order": 0.87, "charge": -0.89, "hydrogen_bonds_accepted": 1, "angle_from_the_leaving_atom": 103}, {"atoms": "Si2–N3", "group": "NH(Si)", "length_ang": 1.676, "bond_order": 0.87, "charge": -1.18, "hydrogen_bonds_accepted": 0, "angle_from_the_leaving_atom": 107}, {"atoms": "Si2–N5", "group": "NH₂(Si)", "length_ang": 1.818, "bond_order": 0.58, "charge": -0.96, "hydrogen_bonds_accepted": 0, "angle_from_the_leaving_atom": 102}, {"atoms": "Si2–O13", "group": "O(P)", "length_ang": 2.887, "bond_order": 0.05, "charge": -1.07, "hydrogen_bonds_accepted": 1, "angle_from_the_leaving_atom": 165}]}, "intermediate 3", "saddle 3", "the products' complex"], "barrier_at_25_C_kJ_per_mol": {"ωB97M-V": 57.2, "PBE0-D3(BJ)": 55.0, "r²SCAN-D4": 58.9, "LC-ωPBE-D3(BJ)": 56.6, "ωB97M-V in C-PCM": 63.9}}, "other_minima": [{"point": "intermediate 4", "what": "an adduct", "molecules": "Si₄H₁₇PN₃O₅⁺ + 4 H₂O", "free_energy_at_25_C_kJ_per_mol": {"ωB97M-V": 0.5, "PBE0-D3(BJ)": -3.0, "r²SCAN-D4": 0.7, "LC-ωPBE-D3(BJ)": -3.7, "ωB97M-V in C-PCM": 4.8}, "energy_without_thermal_terms_by_ωB97M-V_kJ_per_mol": -111.0, "note": "It's the same molecule as intermediate 3, but for its conformer and any protons away from the centre, with a like group named as the one that leaves. So no saddle need be crossed between them.", "centre": "Si2", "centre's_charge": 1.75, "centre's_neighbours": [{"atoms": "Si2–N7", "group": "NH(Si), which leaves", "length_ang": 1.708, "bond_order": 0.82, "charge": -1.16, "hydrogen_bonds_accepted": 0}, {"atoms": "Si2–O1", "group": "OH", "length_ang": 1.649, "bond_order": 0.75, "charge": -0.87, "hydrogen_bonds_accepted": 1, "angle_from_the_leaving_atom": 130}, {"atoms": "Si2–N3", "group": "NH₂(Si)", "length_ang": 1.997, "bond_order": 0.44, "charge": -0.93, "hydrogen_bonds_accepted": 0, "angle_from_the_leaving_atom": 91}, {"atoms": "Si2–N5", "group": "NH₂(Si)", "length_ang": 1.861, "bond_order": 0.55, "charge": -0.95, "hydrogen_bonds_accepted": 0, "angle_from_the_leaving_atom": 116}, {"atoms": "Si2–O13", "group": "O(P)", "length_ang": 1.779, "bond_order": 0.51, "charge": -0.96, "hydrogen_bonds_accepted": 0, "angle_from_the_leaving_atom": 89}]}], "ways_into_side_wells": [{"from": "intermediate 1", "to": "intermediate 4", "point": "saddle 7", "what": "Between the two ends of its descents, H39 moves from O17 to N5 and H41 moves from O16 to O17.", "unstable_mode_per_cm": "386i", "that_mode_mostly_changes": ["N5–H39", "O17–H39", "O16–H41"], "free_energy_at_25_C_kJ_per_mol": {"ωB97M-V": 42.3, "PBE0-D3(BJ)": 36.0, "r²SCAN-D4": 34.6, "LC-ωPBE-D3(BJ)": 39.1, "ωB97M-V in C-PCM": 63.3}, "energy_without_thermal_terms_by_ωB97M-V_kJ_per_mol": -69.3, "centre": "Si2", "centre's_charge": 1.75, "centre's_neighbours": [{"atoms": "Si2–N7", "group": "NH(Si), which leaves", "length_ang": 1.716, "bond_order": 0.81, "charge": -1.17, "hydrogen_bonds_accepted": 0}, {"atoms": "Si2–O1", "group": "OH", "length_ang": 1.664, "bond_order": 0.71, "charge": -0.87, "hydrogen_bonds_accepted": 1, "angle_from_the_leaving_atom": 123}, {"atoms": "Si2–N3", "group": "NH₂(Si)", "length_ang": 2.03, "bond_order": 0.41, "charge": -0.93, "hydrogen_bonds_accepted": 0, "angle_from_the_leaving_atom": 91}, {"atoms": "Si2–N5", "group": "NH(Si)", "length_ang": 1.79, "bond_order": 0.66, "charge": -1.1, "hydrogen_bonds_accepted": 1, "angle_from_the_leaving_atom": 121}, {"atoms": "Si2–O13", "group": "O(P)", "length_ang": 1.795, "bond_order": 0.49, "charge": -0.96, "hydrogen_bonds_accepted": 0, "angle_from_the_leaving_atom": 90}], "other_changing_bonds": [{"atoms": "N5–H39", "length_ang": 1.457, "bond_order": 0.29}, {"atoms": "O16–H41", "length_ang": 1.407, "bond_order": 0.26}, {"atoms": "O17–H39", "length_ang": 1.11, "bond_order": 0.54}, {"atoms": "O17–H41", "length_ang": 1.077, "bond_order": 0.57}]}], "net_reaction": {"about": "That bond's reaction with the neutral reagent, between separate molecules in the continuum with no explicit water, each at 1 mol/L but for water, which is pure. Against eight measured equilibria, ωB97M-V's net reactions are 28 kJ/mol (109%) too favourable for the four in which HF replaces a borate's OH, and 6 (47%) off on average for the rest.", "smiles": "O=P(O)(O)O + O[Si](N[SiH3])(N[SiH3])N[SiH3] >> N[SiH3] + O=P(O)(O)O[Si](O)(N[SiH3])N[SiH3]", "free_energy_at_25_C_kJ_per_mol": {"ωB97M-V": -39.9, "PBE0-D3(BJ)": -37.2, "r²SCAN-D4": -40.9, "LC-ωPBE-D3(BJ)": -38.7, "CCSD(T)": -39.6, "ωB97M-V in C-PCM": -39.7}, "energy_without_thermal_terms_by_ωB97M-V_kJ_per_mol": -42.2}, "starts_in_the_search": 9398, "series": ["Si(OH)–NHSiH₃, with NHSiH₃ or OSiH₃ on the centre, in which what changes is the number of OSiH₃ groups on the centre", "Si(OH)–NHSiH₃, with OH or NHSiH₃ on the centre, in which what changes is the number of NHSiH₃ groups on the centre", "Si(NHSiH₃)₂(OH)–NHSiH₃ with each etchant"], "structures_ang": {"the separate cluster": ["O -1.642 1.956 1.097", "Si -0.668 0.777 0.466", "N 0.678 0.468 1.483", "Si 1.317 -1.089 1.892", "N -0.124 1.355 -1.051", "Si 1.510 1.366 -1.620", "N -1.495 -0.709 0.227", "Si -1.572 -1.609 -1.249", "H -2.091 1.777 1.937", "H 1.152 1.270 1.901", "H 2.598 -0.873 2.610", "H 1.571 -1.911 0.683", "H 0.411 -1.870 2.775", "H -0.816 1.770 -1.677", "H 2.138 0.027 -1.495", "H 1.485 1.760 -3.050", "H 2.373 2.328 -0.883", "H -2.014 -1.101 1.014", "H -2.256 -2.893 -0.956", "H -2.333 -0.905 -2.315", "H -0.219 -1.894 -1.790"], "the reactants' complex": ["O -0.946 1.138 -1.144", "Si -0.885 0.926 0.473", "N 0.133 1.935 1.374", "Si -0.121 3.569 1.922", "N -2.486 0.913 1.025", "Si -3.184 1.237 2.587", "N -0.146 -0.750 0.676", "Si -1.174 -2.038 1.463", "O 2.342 -2.565 -1.850", "P 1.076 -2.518 -2.779", "O 1.185 -1.270 -3.737", "O -0.113 -2.217 -1.784", "O 0.938 -3.766 -3.557", "O 2.396 -0.656 1.961", "O 3.076 -0.341 -0.658", "O 1.417 0.959 -2.352", "O -2.178 -0.917 -2.561", "H -0.078 1.140 -1.638", "H 1.083 1.584 1.523", "H -1.541 3.900 1.666", "H 0.171 3.681 3.371", "H 0.749 4.526 1.194", "H -3.173 0.715 0.293", "H -4.005 0.085 3.035", "H -2.073 1.460 3.538", "H -4.054 2.439 2.543", "H 0.761 -0.694 1.197", "H -0.326 -3.245 1.509", "H -1.502 -1.544 2.812", "H -2.363 -2.217 0.613", "H 0.106 -1.129 -0.261", "H 1.261 -0.377 -3.276", "H -0.948 -1.771 -2.180", "H 2.912 -0.394 0.316", "H 2.714 -1.489 2.347", "H 2.592 0.027 2.622", "H 2.608 -1.711 -1.378", "H 4.027 -0.183 -0.764", "H 2.076 0.639 -1.683", "H 1.802 1.745 -2.771", "H -2.242 -0.764 -3.517", "H -1.889 -0.061 -2.173"], "saddle 1": ["O 1.946 -0.766 -2.645", "Si 0.669 -0.424 -1.645", "N 1.321 -0.935 -0.168", "Si 2.965 -1.397 0.147", "N -0.564 -1.655 -2.273", "Si -0.394 -3.346 -1.572", "N 0.229 1.192 -1.994", "Si -1.266 2.091 -1.821", "O -0.591 -0.304 2.092", "P -1.761 -0.257 1.131", "O -2.792 0.870 1.563", "O -2.594 -1.593 1.386", "O -1.387 -0.125 -0.317", "O -1.666 3.247 2.221", "O 0.434 -2.666 3.108", "O 0.609 1.925 2.338", "O 1.821 2.490 0.166", "H 1.917 -0.511 -3.578", "H 0.760 -0.792 0.675", "H 3.046 -1.688 1.600", "H 3.358 -2.610 -0.610", "H 3.935 -0.319 -0.175", "H -0.506 -1.704 -3.302", "H 1.012 -3.735 -1.770", "H -1.316 -4.184 -2.364", "H -0.789 -3.259 -0.161", "H 0.815 1.578 -2.739", "H -1.472 2.632 -0.464", "H -2.469 1.376 -2.300", "H -1.066 3.259 -2.725", "H -1.506 -1.302 -2.054", "H -2.399 1.762 1.766", "H -3.222 -1.823 0.681", "H -0.188 2.540 2.344", "H -2.014 3.677 3.019", "H -1.728 3.910 1.513", "H 1.384 -2.629 2.920", "H 0.078 -1.829 2.735", "H 1.128 2.122 1.466", "H 0.194 0.983 2.259", "H 2.727 2.142 0.123", "H 1.341 2.057 -0.576"], "intermediate 1": ["O -0.353 -0.469 1.236", "Si -0.908 -0.595 -0.341", "N -1.708 -2.385 0.228", "Si -0.717 -3.383 1.364", "N 0.125 -1.419 -1.488", "Si 0.335 -0.822 -3.127", "N -2.472 0.002 -0.727", "Si -2.913 1.595 -1.251", "O 0.717 2.714 0.815", "P 0.809 2.115 -0.553", "O 2.272 1.634 -0.875", "O 0.502 3.192 -1.679", "O -0.190 1.002 -0.872", "O 2.549 1.796 2.584", "O -1.121 1.707 2.523", "O 2.072 -0.628 2.039", "O 2.738 -0.929 -0.456", "H 1.082 -0.604 1.776", "H -1.990 -2.929 -0.598", "H 0.700 -3.237 0.982", "H -1.146 -4.790 1.204", "H -0.985 -2.911 2.733", "H 0.046 -2.436 -1.500", "H 1.459 0.134 -3.228", "H 0.643 -2.010 -3.962", "H -0.889 -0.170 -3.650", "H -3.261 -0.636 -0.654", "H -2.369 1.962 -2.581", "H -4.397 1.594 -1.349", "H -2.518 2.651 -0.287", "H -0.702 0.315 1.757", "H 2.509 0.673 -0.701", "H -2.592 -2.166 0.704", "H 1.887 2.232 1.987", "H 0.873 4.075 -1.510", "H 2.289 2.034 3.488", "H -0.536 2.245 1.935", "H -2.025 1.975 2.300", "H 1.887 -1.272 -0.838", "H 2.310 0.352 2.309", "H 2.522 -0.813 1.158", "H 3.467 -1.396 -0.895"], "intermediate 2": ["O -1.358 0.824 0.390", "Si -0.535 0.180 -0.925", "N -1.218 -1.154 -1.769", "Si -1.097 -2.838 -1.384", "N 0.974 0.893 -1.442", "Si 2.375 -0.071 -1.864", "N -1.587 1.501 -1.989", "Si -3.330 1.673 -1.514", "O 1.275 -2.660 1.805", "P 0.830 -1.195 1.592", "O 1.999 -0.263 1.984", "O -0.381 -0.963 2.529", "O 0.409 -0.999 0.136", "O 1.939 2.049 1.042", "O -0.338 1.039 4.016", "O 2.808 -3.672 0.038", "O -0.487 2.854 2.007", "H -1.432 0.252 1.172", "H -1.771 -0.962 -2.602", "H 0.269 -3.397 -1.548", "H -1.992 -3.546 -2.337", "H -1.550 -3.145 -0.005", "H 0.889 1.698 -2.065", "H 2.006 -1.367 -2.482", "H 3.233 -0.346 -0.689", "H 3.154 0.726 -2.844", "H -1.146 2.424 -1.882", "H -3.849 0.355 -1.113", "H -3.403 2.677 -0.438", "H -4.044 2.157 -2.718", "H 1.904 -3.060 1.091", "H 1.983 0.738 1.627", "H -1.495 1.295 -2.992", "H 1.640 1.820 0.128", "H 1.158 2.503 1.441", "H -0.452 1.799 3.387", "H -0.354 -0.136 3.194", "H -1.105 1.065 4.610", "H 3.595 -3.118 -0.096", "H 2.339 -3.649 -0.814", "H -0.934 2.301 1.325", "H -0.923 3.720 2.000"], "saddle 2": ["O -1.277 0.737 0.883", "Si -0.712 -0.083 -0.441", "N -1.364 -1.547 -1.054", "Si -1.001 -3.184 -0.613", "N 0.601 0.710 -1.385", "Si 2.066 -0.191 -1.862", "N -2.070 1.005 -1.430", "Si -3.724 1.047 -0.698", "O 0.971 -2.481 2.519", "P 1.114 -1.041 1.927", "O 2.665 -0.783 1.697", "O 0.480 -0.051 2.848", "O 0.548 -1.005 0.496", "O 1.152 2.851 -0.178", "O 1.279 2.551 2.425", "O 2.226 -4.404 1.328", "O -1.222 3.840 -0.913", "H -0.827 0.561 1.736", "H -2.087 -1.478 -1.767", "H 0.393 -3.588 -0.921", "H -1.916 -4.037 -1.414", "H -1.249 -3.457 0.823", "H 0.228 1.155 -2.230", "H 1.776 -1.621 -2.083", "H 3.114 -0.013 -0.842", "H 2.506 0.427 -3.135", "H -1.732 1.985 -1.433", "H -3.999 -0.248 -0.050", "H -3.768 2.173 0.252", "H -4.677 1.272 -1.809", "H 1.472 -3.226 2.038", "H 3.208 -0.824 2.503", "H -2.116 0.731 -2.419", "H 0.316 3.360 -0.366", "H 0.945 1.806 -0.704", "H 1.214 2.731 0.825", "H 2.176 2.672 2.774", "H 1.031 1.622 2.651", "H 3.187 -4.341 1.449", "H 2.091 -4.346 0.367", "H -1.223 4.536 -1.590", "H -1.798 4.177 -0.207"], "intermediate 3": ["O -0.364 1.327 0.206", "Si -0.228 -0.205 0.800", "N -0.625 -0.625 2.423", "Si 0.195 -1.505 3.673", "N -2.100 -0.645 0.230", "Si -2.766 -2.234 0.799", "N 1.633 0.198 1.226", "Si 1.968 1.724 2.144", "O 0.331 -1.426 -0.208", "P 0.294 -2.040 -1.655", "O 1.663 -1.676 -2.316", "O -0.850 -1.287 -2.428", "O 0.039 -3.494 -1.640", "O -2.341 2.179 -1.370", "O 1.229 2.357 -1.817", "O -0.639 1.119 -3.322", "O 2.935 0.350 -1.387", "H 0.722 2.153 -0.997", "H -1.565 -0.340 2.706", "H 0.595 -0.631 4.806", "H -0.677 -2.582 4.197", "H 1.421 -2.090 3.077", "H -2.730 0.106 0.542", "H -1.661 -3.200 0.899", "H -3.402 -1.982 2.106", "H -3.763 -2.668 -0.203", "H 2.156 0.240 0.328", "H 0.836 1.984 3.051", "H 2.143 2.797 1.149", "H 3.212 1.500 2.910", "H -2.136 -0.599 -0.798", "H 2.172 -0.860 -1.970", "H 0.116 1.631 -2.936", "H -3.218 1.769 -1.313", "H -1.186 1.623 -0.274", "H -1.943 1.827 -2.196", "H 1.393 3.312 -1.810", "H -0.582 1.214 -4.285", "H -0.687 -0.347 -2.787", "H 2.055 -0.610 1.700", "H 2.481 1.192 -1.650", "H 3.873 0.444 -1.610"], "saddle 3": ["O -0.410 1.270 0.391", "Si -0.506 -0.330 0.589", "N -0.664 -0.897 2.170", "Si -0.867 0.012 3.641", "N -2.210 -0.546 -0.148", "Si -2.861 -2.249 -0.308", "N 2.083 0.013 1.199", "Si 2.658 -1.283 2.208", "O 0.203 -1.381 -0.445", "P 1.095 -1.731 -1.708", "O 2.184 -0.617 -1.798", "O 0.144 -1.610 -2.945", "O 1.680 -3.078 -1.578", "O 1.226 2.923 1.627", "O -0.579 2.476 -2.087", "O -1.727 0.181 -2.877", "O 1.802 1.573 -3.013", "H -0.590 2.192 -1.145", "H -0.674 -1.912 2.287", "H -2.211 0.641 3.717", "H -0.704 -0.931 4.770", "H 0.144 1.093 3.719", "H -2.875 0.033 0.383", "H -2.356 -3.020 0.843", "H -4.332 -2.131 -0.292", "H -2.353 -2.759 -1.591", "H 2.173 0.948 1.600", "H 2.133 -2.569 1.693", "H 2.167 -1.046 3.586", "H 4.143 -1.387 2.258", "H -2.202 -0.145 -1.113", "H 1.978 0.266 -2.298", "H -2.368 0.186 -3.604", "H 1.289 3.782 1.180", "H 0.253 1.855 0.862", "H 0.886 3.123 2.515", "H -0.916 3.384 -2.114", "H -1.396 1.109 -2.770", "H -0.566 -0.882 -2.953", "H 2.466 0.040 0.252", "H 0.946 1.984 -2.731", "H 1.715 1.422 -3.968"], "the products' complex": ["O 1.341 1.757 -1.948", "Si 0.805 0.440 -1.192", "N 1.427 -0.924 -1.955", "Si 2.521 -1.021 -3.312", "N -1.008 0.386 -1.347", "Si -1.702 0.039 -3.000", "N 0.836 -2.317 1.897", "Si 0.422 -3.517 3.204", "O -0.652 1.505 1.983", "P 0.916 1.224 1.823", "O 1.292 0.229 2.875", "O 1.022 0.447 0.415", "O 1.672 2.512 1.716", "O -2.446 -0.530 2.577", "O -1.549 2.935 -0.069", "O -1.504 -1.740 0.376", "O 0.973 3.931 -0.463", "H 1.258 2.646 -1.501", "H 1.176 -1.825 -1.541", "H 1.986 -0.254 -4.463", "H 3.862 -0.480 -2.978", "H 2.638 -2.454 -3.666", "H -1.334 -0.376 -0.690", "H -1.639 -1.424 -3.166", "H -3.088 0.543 -2.977", "H -0.864 0.754 -3.979", "H 0.033 -2.167 1.241", "H 0.067 -4.774 2.519", "H 1.631 -3.648 4.039", "H -0.714 -2.926 3.933", "H -1.049 2.118 1.296", "H -1.848 0.240 2.450", "H -1.397 1.276 -0.964", "H 1.064 -1.363 2.297", "H -3.342 -0.162 2.555", "H 1.642 -2.604 1.327", "H -0.794 3.532 -0.282", "H -2.344 3.487 -0.030", "H -2.043 -2.475 0.046", "H -1.986 -1.371 1.164", "H 1.316 3.564 0.396", "H 1.405 4.786 -0.605"], "saddle 4": ["O -1.171 -0.257 0.637", "Si -0.822 -0.631 -0.919", "N -0.998 -2.257 -1.359", "Si -0.592 -3.727 -0.527", "N 0.376 0.273 -1.697", "Si 1.859 -0.250 -2.425", "N -2.404 0.123 -1.605", "Si -3.962 -0.229 -0.697", "O 2.415 -2.506 2.436", "P 1.822 -1.305 1.564", "O 3.081 -0.337 1.445", "O 0.756 -0.653 2.435", "O 1.339 -1.766 0.229", "O 2.506 2.246 0.864", "O 0.822 1.838 2.804", "O -1.281 2.387 1.392", "O 0.455 3.090 -0.678", "H -0.511 -0.452 1.358", "H -1.438 -2.410 -2.269", "H 0.751 -4.270 -0.840", "H -1.578 -4.736 -1.004", "H -0.755 -3.580 0.935", "H 0.319 1.289 -1.544", "H 2.078 0.553 -3.659", "H 1.754 -1.676 -2.799", "H 3.050 -0.043 -1.567", "H -2.279 1.145 -1.665", "H -3.897 -1.635 -0.266", "H -4.005 0.723 0.424", "H -5.052 0.004 -1.664", "H 2.983 -3.120 1.940", "H 2.880 0.577 1.107", "H -2.502 -0.165 -2.590", "H 3.239 2.880 0.912", "H 1.858 2.602 0.199", "H 1.550 2.108 2.150", "H 0.805 0.797 2.733", "H -0.043 2.141 2.363", "H -1.466 1.459 1.115", "H -2.108 2.747 1.749", "H 0.422 3.998 -1.016", "H -0.257 3.027 -0.002"], "saddle 5": ["O -1.411 0.321 0.879", "Si -0.466 -0.210 -0.366", "N -0.900 -1.562 -1.298", "Si -0.311 -3.186 -1.110", "N 0.288 1.096 -1.209", "Si 1.069 0.837 -2.756", "N -2.678 0.804 -1.588", "Si -4.140 0.308 -0.769", "O 1.801 -2.276 2.386", "P 1.493 -0.845 1.878", "O 2.895 -0.173 1.642", "O 0.618 -0.098 2.836", "O 0.820 -0.960 0.473", "O 2.297 2.166 0.525", "O 0.704 2.500 2.558", "O -1.516 3.003 1.426", "O 3.138 -3.828 0.849", "H -1.017 0.147 1.759", "H -1.598 -1.436 -2.027", "H 1.138 -3.305 -1.414", "H -1.066 -4.025 -2.072", "H -0.528 -3.702 0.263", "H -0.247 1.967 -1.174", "H 1.847 2.054 -3.090", "H 0.104 0.572 -3.853", "H 1.973 -0.326 -2.615", "H -2.508 1.811 -1.554", "H -4.039 -1.129 -0.420", "H -4.285 1.130 0.452", "H -5.361 0.483 -1.603", "H 2.348 -2.887 1.766", "H 2.835 0.730 1.210", "H -2.604 0.523 -2.568", "H 2.890 2.810 0.105", "H 1.655 1.854 -0.167", "H 1.367 2.534 1.794", "H 0.644 1.510 2.777", "H -2.247 3.260 2.011", "H -0.215 2.766 2.154", "H -1.706 2.078 1.145", "H 2.836 -3.717 -0.068", "H 4.082 -3.601 0.832"], "saddle 6": ["O -0.828 0.033 1.314", "Si -0.621 -0.354 -0.226", "N -0.793 -1.931 -0.765", "Si -0.241 -3.460 -0.120", "N 0.904 0.400 -0.868", "Si 1.540 -0.148 -2.498", "N -1.894 0.634 -1.058", "Si -3.502 0.821 -0.181", "O 2.457 -2.663 3.030", "P 1.938 -1.286 2.402", "O 3.076 -0.267 2.841", "O 0.632 -0.979 3.099", "O 1.841 -1.355 0.901", "O 2.684 2.102 1.776", "O -0.009 2.693 1.878", "O -0.293 2.985 -0.836", "O -2.283 -1.007 -3.284", "H -0.283 -0.401 2.085", "H -1.326 -2.012 -1.639", "H 1.117 -3.826 -0.585", "H -1.193 -4.479 -0.626", "H -0.283 -3.432 1.356", "H 0.812 1.439 -0.844", "H 0.402 -0.063 -3.431", "H 2.024 -1.524 -2.307", "H 2.617 0.800 -2.835", "H -1.508 1.591 -1.225", "H -3.843 -0.516 0.336", "H -3.280 1.819 0.877", "H -4.448 1.285 -1.212", "H 3.276 -3.003 2.633", "H 2.951 0.657 2.452", "H -2.078 0.208 -2.003", "H 3.188 2.809 2.206", "H 1.605 0.102 -0.148", "H 1.735 2.363 1.867", "H -0.393 3.158 2.637", "H -0.435 1.811 1.856", "H -0.087 3.809 -1.301", "H -0.229 3.175 0.128", "H -1.760 -0.839 -4.084", "H -3.189 -1.151 -3.597"], "intermediate 4": ["O -0.292 -0.404 1.341", "Si -0.798 0.082 -0.151", "N -1.656 -1.718 -0.271", "Si -2.495 -2.242 1.250", "N 0.337 -0.439 -1.531", "Si -0.262 -0.098 -3.222", "N -2.257 0.841 -0.613", "Si -2.563 2.554 -0.718", "O 1.714 2.844 1.391", "P 1.366 2.362 0.029", "O 2.432 1.376 -0.575", "O 1.235 3.524 -1.044", "O -0.011 1.675 -0.089", "O 0.832 -3.144 -0.860", "O 0.517 1.261 3.238", "O 1.849 -2.128 1.468", "O 3.683 -0.177 0.987", "H 1.031 -1.580 1.543", "H -0.931 -2.427 -0.478", "H -1.501 -2.905 2.111", "H -3.541 -3.204 0.834", "H -3.113 -1.062 1.880", "H 0.586 -1.454 -1.443", "H -0.437 1.361 -3.321", "H 0.787 -0.599 -4.131", "H -1.526 -0.841 -3.370", "H -3.078 0.267 -0.793", "H -1.780 3.218 -1.785", "H -4.005 2.675 -1.058", "H -2.327 3.265 0.560", "H -0.008 0.266 2.030", "H 2.947 0.772 0.095", "H -2.297 -1.777 -1.072", "H 1.351 -2.977 -0.039", "H 1.976 4.155 -1.052", "H 1.361 -3.736 -1.415", "H 0.970 1.940 2.681", "H -0.226 1.723 3.655", "H 1.241 0.053 -1.404", "H 1.904 -2.643 2.287", "H 3.063 -0.912 1.232", "H 3.919 0.255 1.823"], "saddle 7": ["O -0.409 -0.601 1.011", "Si -0.846 -0.406 -0.582", "N -1.619 -2.271 -0.371", "Si -2.532 -2.522 1.174", "N 0.314 -1.032 -1.793", "Si 0.547 -0.144 -3.317", "N -2.379 0.195 -1.067", "Si -2.834 1.846 -1.342", "O 1.086 3.325 -1.475", "P 0.849 2.355 -0.385", "O 0.317 3.093 0.896", "O 2.187 1.660 0.152", "O -0.136 1.232 -0.772", "O 2.638 0.788 2.814", "O -0.003 1.385 2.840", "O 2.057 -1.646 1.669", "O 2.612 -1.007 -0.654", "H 1.097 -1.449 1.553", "H -0.845 -2.947 -0.378", "H -3.217 -1.270 1.538", "H -1.574 -2.973 2.198", "H -3.531 -3.583 0.906", "H 0.176 -2.022 -2.012", "H 1.659 0.816 -3.163", "H 0.910 -1.162 -4.331", "H -0.682 0.561 -3.735", "H -3.141 -0.466 -1.205", "H -2.153 2.470 -2.502", "H -4.294 1.824 -1.624", "H -2.607 2.710 -0.158", "H -0.320 0.173 1.614", "H 0.139 2.499 1.692", "H -2.187 -2.526 -1.189", "H 2.682 1.254 1.954", "H 2.503 0.870 -0.336", "H 2.383 -0.883 2.206", "H 0.924 1.190 3.122", "H -0.530 1.536 3.639", "H 1.630 -1.065 -1.169", "H 3.389 1.105 3.338", "H 2.471 -1.349 0.357", "H 3.268 -1.559 -1.113"]}, "run_times": ["search by a learned potential (OrbMol-v2) plus a model of solvation (42 atoms): 946 s on 32 vCPUs (AMD EPYC).", "convergence of saddles, with the descents to their ends, by B3LYP-D4 in C-PCM water, in PySCF, 7 runs (42 atoms): 947 to 2,938 s each on 16 vCPUs (AMD EPYC, Intel Xeon).", "relaxation of the lowest candidates by B3LYP-D4 in C-PCM water, in PySCF, 8 runs (42 atoms): 122 to 1,359 s each on 16 vCPUs (AMD EPYC, Intel Xeon).", "vibrations by B3LYP-D4 in C-PCM water, in PySCF, 28 runs (42 atoms): 1,085 to 3,023 s each on 32 vCPUs (AMD EPYC, Intel Xeon).", "def2-TZVPD single points in PySCF, in four functionals in SMD water, and in ωB97M-V also in C-PCM and a vacuum, 14 runs (42 atoms): 843 to 1,445 s each on 16 vCPUs (AMD EPYC, Intel Xeon).", "search by a learned potential (OrbMol-v2) plus a model of solvation, 6 runs (21 to 42 atoms): 100 to 1,395 s each on 16 vCPUs (AMD EPYC, Intel Xeon).", "relaxation of the lowest candidates by B3LYP-D4 in C-PCM water, in PySCF, 5 runs (21 to 22 atoms): 169 to 350 s each on 8 vCPUs (AMD EPYC, Intel Xeon).", "vibrations by B3LYP-D4 in C-PCM water, in PySCF, 5 runs (21 to 22 atoms): 319 to 675 s each on 16 vCPUs (AMD EPYC, Intel Xeon).", "def2-TZVPD single points in PySCF, in four functionals in SMD water, and in ωB97M-V also in C-PCM and a vacuum, 7 runs (7 to 22 atoms): 45 to 660 s each on 4 vCPUs (AMD EPYC, Intel Xeon).", "search by a learned potential (OrbMol-v2) plus a model of solvation, 2 runs (7 to 8 atoms): 22 to 161 s each on 4 vCPUs (AMD EPYC).", "relaxation of the lowest candidates by B3LYP-D4 in C-PCM water, in PySCF, 2 runs (7 to 8 atoms): 19 to 66 s each on 4 vCPUs (AMD EPYC).", "vibrations by B3LYP-D4 in C-PCM water, in PySCF, 2 runs (7 to 8 atoms): 32 to 79 s each on 4 vCPUs (AMD EPYC)."]}